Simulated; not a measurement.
{"formula": "NaTl3Te2", "space_group": "C2/m", "property": "relaxed structure and formation energy", "method": {"name": "r²SCAN+rVV10", "program": "our DFT code", "known_error": "On compounds with a large volume per atom in our tests, it missed measured formation enthalpies by 0.06 eV per atom and volumes by 1.7% on average. Its competing phases and elements may have used any of our builds. Put on one zero, their energies agreed within 0.13 meV per atom in nine of ten, but about one magnetic run in fifty ended in another state."}, "notes": ["A learned potential took the relaxation's first steps, and DFT finished it. No distortion of lower symmetry was looked for, except any that an order of spins or orbitals brings, so the crystal may be unstable against one.", "The values with spin–orbit coupling rest on a further run, with no atom moved. All the others leave it out. In our tests on six compounds, our DFT code and VASP differed by 0.01 eV per atom on average in the coupling's effect on the formation energy.", "The hull is built from a list of measured and predicted phases of these elements, in the same method. Most of those were relaxed by a learned potential and then loosely by DFT, which in a few left the potential's cell as it was.", "Without spin–orbit coupling, which lowers free atoms of Tl, Pb, Bi and Po, the cohesive energy is too high.", "A label such as Tl1 counts that element's sites, in the structure's order.", "The formation energy is relative to bcc Na, hcp Tl and trigonal Te.", "Our list of phases has no other structure of this formula, so none was compared.", "Without spin–orbit coupling, a narrow gap in r²SCAN+rVV10 of a compound of Sb, Te, Hg or Tl can be too wide as well as too narrow.", "With spin–orbit coupling a gap in r²SCAN+rVV10 is usually too narrow, so it needn't be nearer the real one than the gap without."], "caution": "Some of these results are doubtful; see the notes after them.", "values": {"formation_energy_eV_per_atom": -0.465, "energy_above_hull_meV_per_atom": 68, "cohesive_energy_eV_per_atom": 2.66, "band_gap_eV": 0.67, "gap_is_direct": false, "least_direct_gap_eV": 1.17, "density_g_per_cm3": 6.82, "volume_Å3_per_atom": 36.17, "magnetic_order": "none", "formation_energy_with_spin_orbit_eV_per_atom": -0.42, "band_gap_with_spin_orbit_eV": 0.52, "least_direct_gap_with_spin_orbit_eV": 0.97, "dimensions_of_bonding": 3, "is_polar": false, "nearest_neighbours_Å": {"Na–Te": 3.04, "Tl–Te": 3.19}, "neighbours": {"Na": "4 Te (1 at 3.04, 2 at 3.05 and 1 at 3.11 Å) and 2 Tl at 3.63 Å [NaTe₄, with angles of 100, 101, 105 and 123°]", "Tl1": "3 Te (2 at 3.20 and 1 at 3.26 Å) and 1 Tl at 3.49 Å [TlTe₃, with angles of 89 and 94°]", "Tl2": "4 Te (2 at 3.21, 1 at 3.23 and 1 at 3.77 Å), 1 Tl at 3.49 Å and 2 Na at 3.63 Å [TlTe₄, with angles of 94, 95, 101 and 156°]", "Tl3": "3 Te (1 at 3.19 and 2 at 3.28 Å) [TlTe₃ trigonal pyramid]", "Te1": "2 Na at 3.04 and 3.11 Å and 5 Tl (2 at 3.21, 1 at 3.23 and 2 at 3.28 Å)", "Te2": "2 Na at 3.05 Å and 5 Tl (4 at 3.19 to 3.26 and 1 at 3.77 Å)"}, "shortest_distances_of_other_pairs_Å": {"Na–Na": 3.75}, "lowest_mixture_of_other_formulas": [{"formula": "Tl2Te", "space_group": "C2/c", "share_of_atoms": 0.75, "formation_energy_eV_per_atom": -0.342, "structure_is_from": "the Materials Project"}, {"formula": "Na2Te", "space_group": "Fm-3m", "share_of_atoms": 0.25, "formation_energy_eV_per_atom": -1.104, "structure_is_from": "the Materials Project"}], "energy_above_that_mixture_meV_per_atom": 68}, "structure": {"cell": {"a": 17.339, "b": 4.683, "c": 12.246, "beta": 119.19}, "sites": [["Na", "4i", 0.0837, 0, 0.1707], ["Tl", "4i", 0.1525, 0, 0.5411], ["Tl", "4i", 0.2707, 0, 0.8669], ["Tl", "4i", 0.4287, 0, 0.2682], ["Te", "4i", 0.1161, 0, 0.9419], ["Te", "4i", 0.3657, 0, 0.6478]], "relaxed_in": "r²SCAN+rVV10", "before_relaxation": {"source": "a calculated one from the Alexandria database", "space_group": "C2/m", "cell": {"a": 17.983, "b": 4.801, "c": 12.419, "beta": 118.65}, "sites": [["Na", "4i", 0.0783, 0, 0.1679], ["Tl", "4i", 0.1611, 0, 0.5398], ["Tl", "4i", 0.2719, 0, 0.8691], ["Tl", "4i", 0.4304, 0, 0.2609], ["Te", "4i", 0.1174, 0, 0.9456], ["Te", "4i", 0.368, 0, 0.6532]]}}, "notes_on_the_results": {"notes": ["With a gap as narrow as this crystal's, r²SCAN+rVV10 can put the wrong valley lowest, as it does in Ge.", "Through its 4 Te, Na shares edges with 1 Na and 5 Tl, and corners with 2 Na (Na–Te–Na 100°) and 10 Tl. Through its 3 Te, Tl1 shares edges with 1 Na and 2 Tl, and corners with 4 Na and 8 Tl (Tl–Te–Tl 59 to 176°). Through its 4 Te, Tl2 shares edges with 2 Na and 3 Tl, and corners with 4 Na and 10 Tl (Tl–Te–Tl 59 to 157°). Through its 3 Te, Tl3 shares edges with 2 Na and 1 Tl, and corners with 2 Na and 10 Tl (Tl–Te–Tl 72 to 176°).", "No moments survive from a start with parallel spins.", "The band gap is indirect, from a point near k = (0.19, 0, −0.26) to the zone-boundary point k = (1, 0, 0). The least direct gap lies at a point near k = (0.19, 0, −0.26). Here k is in the reciprocal axes of the conventional cell."]}, "run_times": {"relaxation_and_ground_state": ["The learned potential PET-MAD, first guess at the structure, which DFT may not use (12 atoms): 14 s on 4 vCPUs (AMD EPYC).", "Our DFT code, r²SCAN+rVV10 single point, 2 runs (12 atoms): 11 s (36 k-points) and 14 s (24 k-points, spin-polarised) on 4 vCPUs.", "Our DFT code, r²SCAN+rVV10 relaxation, 3 runs (12 atoms): from 30 s (48 k-points, 7 steps) to 45 s (108 k-points, 2 steps) on 4 vCPUs (Intel Xeon), summing to 1.9 min.", "Our DFT code, r²SCAN+rVV10 single point with band energies, 2 runs (12 atoms, 54 k-points): 17 s (bands at 25 k-points) and 41 s (bands at 104 k-points) on 4 vCPUs (Intel Xeon 6975P-C).", "Our DFT code, r²SCAN+rVV10+SOC single point with band energies (12 atoms, 36 k-points, bands at 12 k-points): 32 s on 4 vCPUs (Intel Xeon 6975P-C).", "Our DFT code, r²SCAN+rVV10+SOC single point with band energies (12 atoms, 36 k-points, with a search for the band edges over many further k-points): 13 s on 16 vCPUs (AMD EPYC).", "Together these used 20 vCPU-minutes."]}}